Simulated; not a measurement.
{"guest": "Sn", "face": "TaSi₂(10-12)", "about": "Sn in place of Ta, from the face inwards. That bears on whether it gathers at the face of a growing film of TaSi2, or is buried in it. The face was cut from the crystal with a = 4.80, c = 6.59 Å, with Si outermost.", "method": "Plane-wave PAW DFT in VASP 6.6.1, with its usual datasets at 450 eV. rev-vdW-DF2 made the structures, from the proposals of the learned potential PET-MAD. RPBE, BEEF-vdW and r²SCAN+rVV10 are single points on those, with all lengths scaled to each one's own lattice. The face is an ideal one, in a small cell with no other defect, and energies are electronic unless they say otherwise. The slab is Ta24Si52, 10.2 Å thick with its lowest 24 atoms held, in a cell of 1.02 nm² by 23.9 Å. Its k-mesh is 2×2 shifted for structures and 4×3 shifted for energies, which are extrapolated from a Gaussian smearing of 0.2 eV, and have a dipole correction. The slab's runs have no spin, and each state was tested for a magnet from one start in rev-vdW-DF2. As the clean slab relaxed, an atom moved by 0.37 Å from the ideal cut. Against rev-vdW-DF2's, lengths are +0.6% in RPBE, +0.0% in BEEF-vdW, -0.5% in r²SCAN+rVV10. The guest is counted from solid α-Sn, and the atom that it replaces from solid Ta, which needn't be in equilibrium with this compound.", "search": "One Ta atom was replaced in each of 4 of its planes. At each site, PET-MAD relaxed 32 starts up to 1.5 Å off the site, and DFT the lowest one or two that stayed within 2.4 Å of it and left the other atoms on theirs. Any structure in which whole planes of the film had slid was set aside, even if lower, since these values are for the unfaulted film. The guest may be lower between the atoms, on top of the face, or where a neighbour has filled the site, none of which is sought here, and nor is any barrier.", "known_errors": ["Our check against measurements, mostly quoted ones, had only lone atoms in pure metals, with no halogen and only two on a lattice site. It added the interstitials' zero-point energies. For the deepest H's energy against the enthalpy of solution in the bulk, in 14 cases (H), rev-vdW-DF2 was off by a mean 0.11 eV (24% of their mean size), and by 21% in the changes between them, which met our mark. The first figure is 42% in RPBE, 52% in BEEF-vdW and 23% in r²SCAN+rVV10. For the face's state against the deepest, beside the enthalpy of segregation, in 15 cases (C, S, Si and H), rev-vdW-DF2 was off by a mean 0.29 eV (23% of their mean size), and by 56% in the changes between them, which missed our mark. The first figure is 25% in RPBE, 25% in BEEF-vdW and 30% in r²SCAN+rVV10. Those on a lattice site were off by 0.70 eV (50%) and 0.75 eV (79%), against measurements that we had marked beforehand as weak.", "In random samples, the differences between a case's states and tops moved by a mean 0.01 eV (1% of their mean size) and at most 0.10 eV, in 174 cases, with two more k-points each way in rev-vdW-DF2. Lone atoms' formation energies then moved by a mean 0.01 eV (1% of their mean size) and at most 0.14 eV, in 171 cases. The Bader charges' grid wasn't tested.", "Our DFT code, a second code with its own datasets, differed on the energies between states and tops by a mean 0.02 eV (1% of their mean size) and at most 0.14 eV, in 122 cases, and in r²SCAN+rVV10 by a mean 0.02 eV (1% of their mean size) and at most 0.15 eV, in 122 cases. It didn't repeat the formation energies.", "On lattice sites, a larger slab moved those differences in rev-vdW-DF2 by a mean 0.11 eV (13% of their mean size) and at most 0.53 eV, in 18 cases, and the formation energies by a mean 0.09 eV (5% of their mean size) and at most 0.59 eV, in 20 cases.", "Between the atoms, a larger slab moved those differences in rev-vdW-DF2 by a mean 0.08 eV (4% of their mean size) and at most 0.37 eV, in 9 cases, and the formation energies by a mean 0.05 eV (4% of their mean size) and at most 0.20 eV, in 9 cases.", "With three times the starts, on the same potential, 1 of 119 states and 1 of 15 tops were new or over 0.05 eV lower."], "sites": [{"site_under_the_outermost_atoms_Å": 0.8, "the_guest_lies": "beside or over the vacancy, rather than in it", "formation_energy_eV": {"rev-vdW-DF2": 1.52, "RPBE": 1.64, "BEEF-vdW": 1.57, "r²SCAN+rVV10": 1.8, "range": "0.28 eV, 17% of their mean size", "signs": "agree"}, "energy_over_that_at_4.2_Å_eV": {"rev-vdW-DF2": -3.26, "RPBE": -3.21, "BEEF-vdW": -3.44, "r²SCAN+rVV10": -3.43, "range": "0.23 eV, 7% of their mean size", "signs": "agree"}, "in_rev-vdW-DF2": {"move_off_the_site_Å": 1.36, "height_over_the_clean_face's_outermost_atoms_Å": 0.4, "nearest_neighbours_Å": {"Si": [2.93, 2.94, 3.05, 3.21, 3.26, 3.44], "Ta": [3.14]}, "bader_charge_e": 0.34, "largest_move_of_a_film_atom_Å": 1.13, "it_and_its_neighbours_Å": "Sn 0.00 0.00 0.40; Si 2.84 -0.58 0.00; Si -2.59 -1.38 0.22; Si -1.91 1.46 -1.47; Ta -0.69 -2.59 -1.23; Si 1.64 -1.39 -1.99; Si -0.60 -0.37 -2.78; Si 1.60 2.96 -0.34"}}, {"site_under_the_outermost_atoms_Å": 1.2, "the_guest_lies": "beside or over the vacancy, rather than in it", "formation_energy_eV": {"rev-vdW-DF2": 1.48, "RPBE": 1.7, "BEEF-vdW": 1.66, "r²SCAN+rVV10": 1.91, "range": "0.43 eV, 25% of their mean size", "signs": "agree"}, "energy_over_that_at_4.2_Å_eV": {"rev-vdW-DF2": -3.29, "RPBE": -3.16, "BEEF-vdW": -3.35, "r²SCAN+rVV10": -3.32, "range": "0.19 eV, 6% of their mean size", "signs": "agree"}, "in_rev-vdW-DF2": {"move_off_the_site_Å": 1.34, "height_over_the_clean_face's_outermost_atoms_Å": 0.03, "nearest_neighbours_Å": {"Si": [2.83, 3.04, 3.09, 3.13, 3.25, 3.35], "Ta": [3.23, 3.42]}, "bader_charge_e": 0.29, "largest_move_of_a_film_atom_Å": 0.93, "it_and_its_neighbours_Å": "Sn 0.00 0.00 0.03; Si -2.70 -0.75 -0.34; Si 2.76 -1.28 -0.14; Si 2.02 1.30 -1.92; Si -1.60 2.68 0.12; Ta 0.81 -2.70 -1.55; Si -1.52 -1.53 -2.40; Si 0.72 -0.50 -3.21; Ta 0.81 3.23 -0.75"}}, {"site_under_the_outermost_atoms_Å": 3.3, "the_guest_lies": "in the site", "formation_energy_eV": {"rev-vdW-DF2": 4.2, "RPBE": 4.3, "BEEF-vdW": 4.41, "r²SCAN+rVV10": 4.64, "range": "0.44 eV, 10% of their mean size", "signs": "agree"}, "energy_over_that_at_4.2_Å_eV": {"rev-vdW-DF2": -0.57, "RPBE": -0.55, "BEEF-vdW": -0.59, "r²SCAN+rVV10": -0.58, "range": "0.04 eV, 7% of their mean size", "signs": "agree"}, "in_rev-vdW-DF2": {"move_off_the_site_Å": 0.61, "height_over_the_clean_face's_outermost_atoms_Å": -2.71, "nearest_neighbours_Å": {"Si": [2.7, 2.72, 2.83, 2.83, 2.92, 2.93, 2.98, 3.01, 3.16, 3.26, 3.27], "Ta": [3.01, 3.11, 3.2]}, "bader_charge_e": 0.3, "largest_move_of_a_film_atom_Å": 0.98, "it_and_its_neighbours_Å": "Sn 0.00 0.00 -2.71; Si 0.12 -2.23 -1.20; Si 0.06 2.69 -2.33; Si 2.62 -0.98 -2.33; Si -2.58 -1.07 -2.25; Si 1.29 -1.78 -4.63; Si 0.05 1.29 -0.08; Si -2.27 1.28 -4.17; Si -1.01 -0.71 -5.45; Ta -2.35 1.50 -1.58; Ta 2.47 1.50 -1.56; Si -1.52 -0.66 -0.03; Ta -1.07 -2.84 -3.71; Si 0.11 2.27 -5.05; Si 2.63 1.27 -4.17"}}, {"site_under_the_outermost_atoms_Å": 4.2, "the_guest_lies": "in the site", "formation_energy_eV": {"rev-vdW-DF2": 4.77, "RPBE": 4.85, "BEEF-vdW": 5.01, "r²SCAN+rVV10": 5.23, "range": "0.46 eV, 9% of their mean size", "signs": "agree"}, "in_rev-vdW-DF2": {"move_off_the_site_Å": 0.15, "height_over_the_clean_face's_outermost_atoms_Å": -4.0, "nearest_neighbours_Å": {"Si": [2.72, 2.74, 2.79, 2.83, 2.88, 2.88, 2.94, 2.95, 3.02, 3.03], "Ta": [3.03]}, "bader_charge_e": 0.32, "largest_move_of_a_film_atom_Å": 0.34, "it_and_its_neighbours_Å": "Sn 0.00 0.00 -4.00; Si 1.17 2.13 -2.79; Si -0.06 -2.53 -5.06; Si -1.22 0.89 -1.66; Si 0.01 -0.31 -6.82; Si 2.43 1.14 -5.04; Si -2.55 -1.13 -3.27; Si 2.58 -1.14 -3.19; Si -0.01 2.26 -5.90; Si -0.01 -2.29 -2.04; Ta 1.17 -0.15 -1.22; Si -2.59 1.20 -5.04"}}], "doubts": ["Some of these results are doubtful; see the notes after them."], "notes_on_the_results": {"doubts": ["The state at 3.3 Å isn't the lowest that was found. A structure with one of the film's atoms moved by over 1.5 Å lies 0.44 eV lower, in rev-vdW-DF2 on the structures' mesh, and such structures weren't sought for themselves.", "The state at 4.2 Å isn't the lowest that was found. A structure with one of the film's atoms moved by over 1.5 Å lies 0.09 eV lower, in rev-vdW-DF2 on the structures' mesh, and such structures weren't sought for themselves."]}, "run_times": ["rev-vdW-DF2 single points on a crystal at several volumes in VASP, 3 runs (1 to 9 atoms): 398 to 716 s each on 16 vCPUs (AMD EPYC).", "RPBE single points on a crystal at several volumes in VASP, 3 runs (1 to 9 atoms): 25 to 119 s each on 16 vCPUs (AMD EPYC, Intel Xeon).", "BEEF-vdW single points on a crystal at several volumes in VASP, 3 runs (1 to 9 atoms): 386 to 758 s each on 16 vCPUs (AMD EPYC, Intel Xeon).", "r²SCAN+rVV10 single points on a crystal at several volumes in VASP, 3 runs (1 to 9 atoms): 97 to 454 s each on 16 vCPUs (AMD EPYC).", "a search with the learned potential PET-MAD, 5 runs (76 atoms): 63 to 119 s each on 16 vCPUs (AMD EPYC).", "rev-vdW-DF2 relaxation of a slab in VASP, with the learned potential PET-MAD choosing the steps, 10 runs (76 atoms): 393 to 1,286 s each on 16 vCPUs (AMD EPYC, Intel Xeon).", "rev-vdW-DF2 single point on a slab in VASP, with Bader's charges by critic2, 6 runs (76 atoms): 418 to 740 s each on 16 vCPUs (AMD EPYC, Intel Xeon).", "RPBE, BEEF-vdW and r²SCAN+rVV10 single points on a slab in VASP, 5 runs (76 atoms): 1,890 to 2,751 s each on 16 vCPUs (AMD EPYC, Intel Xeon).", "rev-vdW-DF2 test for spin in VASP, 5 runs (76 atoms): 762 to 951 s each on 16 vCPUs (AMD EPYC, Intel Xeon)."]}